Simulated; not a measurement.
{"material": "amorphous Ge₃₄As₂₈Te₃₈", "nominal_atomic_percent": {"As": 28.0, "Ge": 34.0, "Te": 38.0}, "how_its_cells_were_made": "A learned potential (a NEP) cooled 6 melts of about 100 atoms (starting temperature 1200 K) at 0.7 K/ps, under 0.3 GPa, and another, PET-MAD, annealed them. VASP, in r²SCAN+rVV10 without spin, then relaxed each glass's atoms and volume at 0 K. The melts were cooled under a load, which was chosen to bring six trial glasses near their measured densities. So fast a quench leaves more disorder than a real glass has, and the composition may really crystallise or unmix.", "cell": "Number 2 of 6. One cell's values scatter about the glass's.", "atoms_in_the_cell": {"As": 28, "Ge": 34, "Te": 38}, "structure": {"method": "A learned potential's quench, last relaxed in r²SCAN+rVV10 by our DFT code.", "cubic_cell_side_angstrom": 14.409, "positions_angstrom": {"As": [[6.05, 13.69, 2.2], [9.91, 12.49, 8.98], [12.19, 8.16, 14.18], [0.83, 3.68, 13.26], [13.71, 5.23, 12.1], [4.7, 3.42, 2.64], [0.88, 0.02, 0.3], [11.3, 3.98, 8.91], [3.56, 0.89, 5.25], [9.56, 0.07, 7.55], [2.15, 14.1, 3.66], [10.45, 5.86, 2.56], [11.85, 4.57, 1.02], [6.76, 8.01, 10.21], [11.27, 2.35, 12.22], [12.57, 8.24, 10.53], [0.03, 7.59, 9.05], [6.89, 3.75, 10.98], [5.59, 10.53, 12.76], [9.23, 1.29, 11.29], [11.55, 10.21, 5.51], [2.23, 1.36, 1.87], [3.03, 3.27, 4.6], [0.58, 5.94, 4.18], [2.33, 0.74, 12.87], [13.55, 6.16, 0.02], [9.75, 9.89, 2.05], [0.88, 2.04, 11.39]], "Ge": [[13.25, 10.64, 10.45], [7.21, 11.56, 4.82], [9.56, 2.15, 9.0], [7.38, 10.69, 0.09], [4.05, 6.72, 13.96], [11.44, 8.1, 2.07], [13.04, 9.16, 3.78], [8.01, 5.94, 10.54], [12.33, 12.25, 8.77], [14.12, 9.77, 0.08], [12.4, 3.91, 6.67], [0.95, 9.93, 9.27], [9.6, 5.78, 8.65], [10.24, 12.09, 12.7], [0.73, 7.37, 2.02], [8.57, 9.87, 10.21], [5.43, 1.25, 3.63], [6.64, 7.91, 7.71], [8.04, 5.58, 1.67], [1.1, 6.74, 11.11], [5.3, 11.56, 8.71], [6.04, 9.19, 1.79], [10.83, 13.8, 10.94], [10.22, 4.05, 13.62], [0.75, 0.47, 7.38], [2.7, 5.98, 7.4], [4.43, 4.06, 11.07], [11.0, 11.48, 3.47], [11.0, 0.4, 5.58], [3.95, 12.63, 2.88], [13.19, 11.72, 6.55], [7.35, 13.87, 6.34], [13.86, 2.01, 0.24], [4.11, 12.31, 13.5]], "Te": [[9.81, 13.77, 3.49], [8.72, 13.04, 0.21], [7.14, 3.03, 8.48], [6.79, 7.25, 14.39], [10.95, 2.87, 4.82], [8.42, 6.4, 6.42], [3.56, 6.32, 10.05], [7.46, 1.82, 5.11], [3.31, 6.7, 2.14], [4.54, 11.21, 4.95], [1.3, 11.24, 7.02], [6.75, 11.99, 10.97], [6.48, 5.07, 3.73], [12.72, 6.28, 5.61], [10.77, 8.17, 8.62], [9.28, 9.6, 12.88], [4.49, 4.1, 6.61], [2.53, 12.93, 11.5], [13.09, 11.79, 12.83], [1.73, 8.78, 12.64], [0.41, 3.16, 7.19], [1.06, 8.52, 4.66], [3.04, 2.25, 9.84], [8.11, 3.27, 0.46], [3.37, 9.97, 10.26], [0.05, 2.68, 2.72], [11.5, 0.88, 14.38], [10.0, 6.22, 12.22], [8.04, 8.7, 3.61], [13.41, 11.41, 2.34], [13.52, 14.05, 5.32], [7.48, 10.44, 7.32], [4.1, 4.02, 13.62], [2.82, 11.16, 1.04], [4.29, 8.03, 6.62], [5.08, 0.22, 14.35], [13.36, 0.13, 9.43], [5.62, 14.16, 8.28]]}}, "density": {"method": "The volume that VASP's r²SCAN+rVV10 gave after the learned potential's quench.", "known_error": "It was about 4% under the measured density in 32 chalcogenide glasses and films.", "g_per_cm3": 5.23}, "thermal_conductivity": {"method": "Calculated by the harmonic theory of Allen and Feldman, in r²SCAN+rVV10 without spin, by our plane-wave PAW DFT code. That relaxed the cell's atoms again at its volume, to 0.003 eV/Å, and found its force constants by perturbation theory, at 300 eV and Γ. They were interpolated to 4×4×4 wavevectors, with the long-ranged forces of the Born charges. A mode's diffusivity sums its couplings to the others by the heat flux, and we gave that sum's delta function a Gaussian's standard deviation of 0.37 meV, which is four spacings of the lower half of the modes. The modes have Bose–Einstein statistics, and the structure is frozen at every temperature. Anharmonicity, the long free paths of sound waves, any electrons' heat and a film's interfaces are left out.", "known_error": "It usually reads low, and it failed its check on changes. For about 35 chalcogenide glasses and films at room temperature, it gave a median of about 0.75 of the measured value, and 0.6 to 1.15 for eight in ten. Most bulk selenides read about 0.7, as did Ge₂Sb₂Te₅, the best-measured film, while one laboratory's films and two Te-rich glasses mostly read high. It followed the changes among bulk Ge–Ga–Se glasses, but among like tellurides it did worse than assuming none. Other temperatures are unchecked, and many such glasses soften or crystallise below 600 K.", "at_300_k_w_per_m_k": 0.157, "along_x_y_and_z_at_300_k_w_per_m_k": [0.149, 0.167, 0.154], "by_temperature_w_per_m_k": {"100 K": 0.144, "150 K": 0.151, "200 K": 0.154, "250 K": 0.156, "300 K": 0.157, "400 K": 0.158, "500 K": 0.158, "600 K": 0.158}}, "dielectric_response": {"method": "Perturbation theory in r²SCAN+rVV10 by our DFT code, on one shifted k-point, with the ions' part from the harmonic modes at Γ. One soft mode can dominate that part in a cell.", "known_error": "These weren't checked against measurements, and defect levels in a quenched cell's gap can inflate them. In 99 chalcogenide cells the electronic constant was a median 6% above that of a method in VASP, and the static one 9%. In this cell, the program warned that the k-points may be too few for this response.", "electronic_dielectric_constant": 17.0, "static_dielectric_constant": 26.5, "mean_born_charges_e": {"As": -0.35, "Ge": 1.77, "Te": -1.32}}, "run_times": ["r²SCAN+rVV10 relaxation, perturbation theory with a field and Allen–Feldman sums in our DFT code (100 atoms): 1,184 s on 16 vCPUs (AMD EPYC)."]}